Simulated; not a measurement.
{"formula": "Nb5Al3", "space_group": "I4/mcm", "property": "orbital make-up of the electronic states", "method": {"name": "r²SCAN, with Löwdin's projections of the states", "program": "our DFT code", "known_error": "In our tests on 61 crystals, our DFT code and VASP agreed within 0.05 eV on a centre and 1 point on a share nine times in ten, but another choice of orbitals often changes a share by 10 to 60% of itself, and typically moves a centre by 0.1 eV, or by 0.3 for an early metal's d and 0.7 for a metal's p."}, "notes": ["Our DFT code projects the states on free atoms' orbitals, made orthogonal by Löwdin's method, and our own script averages over energy, so counts and shares are approximate.", "A shell's centre is the mean energy of the middle 80% of its filled states, over all its element's atoms, and its marks are the means around their 10% and 90% points. Its count includes its share of the bonds, so a formally empty shell has one too.", "Energies are from the Fermi level, and states are counted down to −17 eV. A shell may have gaps between its marks, so its centre is a mean and needn't be a level. Weight in a distant band can pull a mark far out, and the centre too.", "Densities of states are of both spins, and are converged to about 5%, except beside narrow peaks and in dips. Those at the Fermi level are averaged over about 0.1 eV, so beside a steep edge they take in its tail.", "The rest of the states lies in shells that aren't named, such as most elements' outer s, or in no orbital, as between the atoms. Most metals' empty p shells aren't projected on, so their neighbours' counts and shares take in part of that weight."], "structure": {"cell": {"a": 10.429, "c": 5.061}, "sites": [["Nb", "4b", 0, 0.5, 0.25], ["Nb", "16k", 0.0751, 0.2212, 0], ["Al", "4a", 0, 0, 0.25], ["Al", "8h", 0.1661, 0.6661, 0]], "relaxed_in": "r²SCAN", "starting_structure": "a calculated one, made by putting other elements into a structure from the Materials Project or the Crystallography Open Database and relaxing it with the learned potential PET-OMat"}, "values": {"filled_shells": {"Nb 4d": {"electrons_per_atom": 4.3, "centre_eV": -1.83, "lower_mark_eV": -4.3, "upper_mark_eV": -0.5}, "Al 3p": {"electrons_per_atom": 2.2, "centre_eV": -2.47, "lower_mark_eV": -5.2, "upper_mark_eV": -0.8}}, "states_at_the_fermi_level_per_eV_per_atom": 0.55, "mean_states_per_eV_per_atom_in_ranges_from_the_fermi_level": {"−1.5 to 0 eV": 0.95, "−0.3 to 0 eV": 0.69, "0 to 0.3 eV": 0.73, "0 to 1.5 eV": 0.63}, "shares_at_the_fermi_level_percent": {"Nb 4d": 83, "Al 3p": 10, "the rest": 7}, "states_at_the_fermi_level_per_eV_per_atom_of_its_element": {"Nb 4d": 0.73, "Al 3p": 0.15}}, "ground_state": {"method": "r²SCAN", "program": "our DFT code", "energy_above_hull_meV_per_atom": 48, "magnetic_order": "none"}, "notes_on_the_results": {"notes": ["Within 1.5 eV of the Fermi level the density of states, per eV and atom and averaged over about 0.1 eV, is highest (1.26) at −1.10 eV. It stays above half of that from −2.78 to −0.08 eV, which reaches beyond those 1.5 eV. Within 1.5 eV of the Fermi level it is lowest (0.49) at +0.45 eV."]}, "run_times": {"this_property": ["Our DFT code, r²SCAN single point with density of states (16 atoms, 8×8×8 k-mesh, 15×15×15 k-mesh for the density of states): 48 s on 16 vCPUs (Intel Xeon)."]}}